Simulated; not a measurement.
{"formula": "Zr2MnGa8", "space_group": "P4/mmm", "property": "electric field gradients and quadrupole couplings", "method": {"name": "r²SCAN", "program": "dft", "known_error": "In our tests on 74 crystals, none a known magnet or with a U, 83 quadrupole couplings lay typically 10% from the measured ones, but small ones can be far off, and in four salts with nearly degenerate d orbitals Fe's Mössbauer splittings were mostly 1.6 to 3 times too large."}, "notes": ["The gradients are for atoms at rest. Vzz is the tensor's principal value of largest size. A coupling is the size of eQVzz/h, for the isotope's tabulated quadrupole moment Q (Stone, IAEA, INDC(NDS)-0833, 2021). A site's number counts its element's sites in the structure's order.", "The gradients are those of the magnetic state, whose order, uneven filling of the orbitals or slight distortion can give a site a gradient or an asymmetry that the structure's symmetry forbids. Where it makes a site's atoms differ, the largest is given. An NQR line leaves out the hyperfine field of that order, which would split it.", "The remaining notes are on the crystal's structure and ground state.", "r²SCAN can give a metal moments that are too large, or that the real one lacks, and can choose the wrong order."], "caution": "Some of these results are doubtful; see the notes after them.", "structure": {"cell": {"a": 4.101, "c": 10.958}, "sites": [["Zr", "2g", 0, 0, 0.3162], ["Mn", "1a", 0, 0, 0], ["Ga", "2e", 0, 0.5, 0.5], ["Ga", "2h", 0.5, 0.5, 0.3101], ["Ga", "4i", 0, 0.5, 0.1246]], "relaxed_in": "r²SCAN", "starting_structure": "a calculated one, made by putting other elements into a structure from the Materials Project or the Crystallography Open Database and relaxing it with the learned potential PET-OMat"}, "values": {"sites": {"Zr": {"Vzz_1e21_V_per_m2": -1.1, "asymmetry": 0.0, "isotope": "91Zr", "quadrupole_coupling_size_MHz": 4.66, "highest_NQR_line_MHz": 1.4}, "Mn": {"Vzz_1e21_V_per_m2": 2.04, "asymmetry": 0.0, "isotope": "55Mn", "quadrupole_coupling_size_MHz": 16.3, "highest_NQR_line_MHz": 4.89}, "Ga1": {"Vzz_1e21_V_per_m2": 8.8, "asymmetry": 0.1, "Vzz_axis": "at right angles to c", "isotope": "69Ga", "quadrupole_coupling_size_MHz": 36.4, "highest_NQR_line_MHz": 18.2}, "Ga2": {"Vzz_1e21_V_per_m2": 7.37, "asymmetry": 0.0, "Vzz_axis": "along c", "isotope": "69Ga", "quadrupole_coupling_size_MHz": 30.5, "highest_NQR_line_MHz": 15.2}, "Ga3": {"Vzz_1e21_V_per_m2": 10.3, "asymmetry": 0.57, "Vzz_axis": "at right angles to c", "isotope": "69Ga", "quadrupole_coupling_size_MHz": 42.7, "highest_NQR_line_MHz": 22.5}}}, "ground_state": {"method": "r²SCAN", "program": "dft", "energy_above_hull_meV_per_atom": 35, "magnetic_order": "antiferromagnetic"}, "notes_on_the_results": {"notes": ["By Löwdin's projections, Ga1's p orbital along the axis of Vzz holds 0.58 electrons, and the two across it 0.76 each on average; Ga2's p orbital along the axis of Vzz holds 0.59 electrons, and the two across it 0.75 each on average; Ga3's p orbital along the axis of Vzz holds 0.58 electrons, and the two across it 0.78 each on average. These counts move charge from anions to cations, so they compare only between sites with like neighbours, and to about 0.03 electron. In our tests such counts followed large changes of a gradient, but not always those of about 10%.", "At Zr and Mn, a coarser mesh of k-points may change the gradient by up to a quarter, or by 0.04 × 10²¹ V/m² where it is small.", "The remaining notes are on the crystal's structure and ground state.", "Against the structure on which the magnetic orders were first compared, the lowest one's relaxation shifts atoms by up to 0.04 Å."]}, "run_times": {"this_property": ["r²SCAN single point with electric field gradients, 2 runs (22 atoms, spin-polarised): 39 s (243 k-points) and 90 s (512 k-points) on 16 vCPUs (AMD EPYC).", "r²SCAN single point (22 atoms, 243 k-points, spin-polarised): 49 s on 16 vCPUs (AMD EPYC).", "Together these used 47 vCPU-minutes."]}}